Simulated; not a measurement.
{"formula": "Sm3GaO6", "space_group": "Cmc2_1", "property": "lattice thermal conductivity", "of": {"temperature_K": 600}, "method": {"name": "the phonons' Boltzmann equation with three-phonon, four-phonon and isotope scattering, and wave-like tunnelling between branches, on forces from r²SCAN", "program": "Our DFT code, phono3py 4.13 and FourPhonon 1.3, with our own scripts for the force constants", "known_error": "In our test of r²SCAN near 300 K on 7 crystals with such strongly damped phonons, it was typically a factor of 1.4 from the measured value, and mostly too low."}, "notes": ["The conductivity is a mean over directions, for the perfect lattice as it is at 0 K, whether or not that survives to this temperature.", "The force constants were fitted to the forces in 70 randomly displaced supercells, with Born charges found by perturbation theory in our DFT code with r²SCAN.", "The strongest bonds set the cubic forces' share, which says little of a loosely held atom.", "The carriers' medians are weighted by the heat that each mode carries, and that of the free path needn't be the product of the other two. These medians follow whichever modes still carry the heat, so more scattering can raise them.", "Branches are counted from the lowest at each wavevector.", "The phonons' mesh has 270 wavevectors, and a listed mode's share of the heat is that of all its equivalent wavevectors together. The modes nearest Γ also stand for the longer waves that the mesh misses, so their shares, and those of the lowest frequencies, depend on the mesh.", "Tunnelling between branches is in the conductivity, and is left out of the shares of the heat and of the medians.", "The 4f levels of Sm, which scatter phonons and hold heat in a real crystal, are left out.", "An element's sites are numbered in the order in which the structure lists them.", "Wavevectors q are in the reciprocal axes of the conventional cell.", "Our tests of these vibrations against measurement had no crystal with a partly filled 4f shell in the core.", "The remaining notes are on the crystal's structure and ground state.", "Sm is calculated as trivalent, with its 4f electrons held in the core, so their moment and levels are left out. Its PAW file is pslibrary's, regenerated with an added f projector that was set by agreement with VASP.", "Sm's empty 4f level may really lie below the conduction band, and narrow the gap.", "The gap in r²SCAN is usually too narrow, unless a real 4f level lies inside it."], "caution": "Some of these results are doubtful; see the notes after them.", "structure": {"cell": {"a": 9.072, "b": 11.37, "c": 5.527}, "sites": [["Sm", "4a", 0, 0.1034, 0], ["Sm", "8b", 0.1928, 0.3942, 0.0454], ["Ga", "4a", 0, 0.3077, 0.5782], ["O", "4a", 0, 0.2845, 0.2488], ["O", "4a", 0, 0.4591, 0.7121], ["O", "8b", 0.1554, 0.2386, 0.7489], ["O", "8b", 0.1597, 0.0142, 0.2742]], "relaxed_in": "r²SCAN", "starting_structure": "a measured one from the Crystallography Open Database"}, "values": {"conductivity_W_per_m_K": 2.7, "conductivity_by_axis_W_per_m_K": {"a": 2.6, "b": 2.3, "c": 3.2}, "isotopically_pure_conductivity_W_per_m_K": 2.7, "conductivity_in_100_nm_grains_W_per_m_K": 2.1, "conductivity_by_axis_within_one_100_nm_grain_W_per_m_K": {"a": 2.0, "b": 1.8, "c": 2.5}, "frequency_below_which_heat_is_carried_in_100_nm_grains_cm-1": {"50%": 58, "90%": 185}, "percent_of_heat_by_the_lowest_three_branches_in_100_nm_grains": 69, "lattice_thermal_diffusivity_mm2_per_s": 0.98, "isochoric_heat_capacity_MJ_per_m3_K": 2.74, "heat_carriers": {"median_free_path_nm": 29, "median_speed_km_per_s": 2.7, "median_lifetime_ps": 8.4, "percent_of_heat_capacity_that_carries_half_the_heat": 0.43}, "frequency_below_which_heat_is_carried_cm-1": {"50%": 52, "90%": 146}, "percent_of_heat_by_frequency_cm-1": {"0 to 50": 49, "50 to 100": 35, "100 to 150": 7, "150 to 200": 3, "200 to 250": 1, "250 to 300": 1, "over 300": 5}, "percent_of_heat_by_branch": {"1": 20, "2": 32, "3": 25, "4": 5, "5": 2, "6": 1, "7 to 60": 17}, "modes_that_carry_the_most_heat": [{"branch": 3, "at": "q = (0, 0, 1/9)", "equivalent_wavevectors": 2, "frequency_cm-1": 41, "speed_km_per_s": 6.1, "lifetime_ps": 23, "percent_of_heat": 6.0}, {"branch": 2, "at": "q = (1/5, 0, 1/9)", "equivalent_wavevectors": 4, "frequency_cm-1": 33, "speed_km_per_s": 3.2, "lifetime_ps": 32, "percent_of_heat": 4.7}, {"branch": 3, "at": "q = (1/5, 0, 0)", "equivalent_wavevectors": 2, "frequency_cm-1": 42, "speed_km_per_s": 5.6, "lifetime_ps": 17, "percent_of_heat": 4.2}, {"branch": 2, "at": "q = (1/5, 1/3, 0)", "equivalent_wavevectors": 4, "frequency_cm-1": 39, "speed_km_per_s": 3.0, "lifetime_ps": 23, "percent_of_heat": 3.8}, {"branch": 3, "at": "q = (1/5, 0, 1/9)", "equivalent_wavevectors": 4, "frequency_cm-1": 55, "speed_km_per_s": 5.2, "lifetime_ps": 8.4, "percent_of_heat": 3.2}, {"branch": 2, "at": "q = (1/5, 1/3, 1/9)", "equivalent_wavevectors": 8, "frequency_cm-1": 42, "speed_km_per_s": 2.8, "lifetime_ps": 13, "percent_of_heat": 2.9}, {"branch": 3, "at": "q = (0, 1/3, 0)", "equivalent_wavevectors": 2, "frequency_cm-1": 55, "speed_km_per_s": 5.4, "lifetime_ps": 8.5, "percent_of_heat": 2.9}, {"branch": 3, "at": "q = (0, 1/3, 1/9)", "equivalent_wavevectors": 4, "frequency_cm-1": 65, "speed_km_per_s": 5.2, "lifetime_ps": 6.0, "percent_of_heat": 2.8}], "heat_capacity_weighted_anharmonic_linewidth_percent_of_frequency": 4.3, "cubic_forces_at_classical_thermal_displacements_percent_of_harmonic": 23, "four_phonon_percent_of_heat_carrying_phonons_scattering": 10, "tunnelling_percent_of_conductivity": 19}, "ground_state": {"method": "r²SCAN", "program": "our DFT code", "energy_above_hull_meV_per_atom": 0, "magnetic_order_without_4f_moments": "none"}, "notes_on_the_results": {"notes": ["The conductivity would be 9% higher without four-phonon scattering, and unchanged in the relaxation-time approximation.", "Our own correction for the longest sound waves, which phono3py's mesh samples poorly, gives 15% of the conductivity.", "The grains' walls are taken to scatter every phonon. The conductivity in grains includes 0.52 W/(m K) of tunnelling, which was calculated again with the walls' scattering added to the modes' widths. The values by axis within one grain include tunnelling.", "Tunnelling isn't calculated again for the mean values without four-phonon scattering and with one isotope of each element, but is held at 0.52 W/(m K).", "By the fitted force constants, the lowest optical mode at Γ is 72 cm⁻¹, with 80% of its kinetic energy on Sm (62% on Sm2 and 18% on Sm1) and 13% on Ga; and the lowest mode of the waves that double the cell, at q = (1/2, 1/2, 0), is 60 cm⁻¹, with 83% of its kinetic energy on Sm (45% on Sm2 and 38% on Sm1) and 10% on O. A mode can be low because its atoms are heavy, so these shares needn't show which atom is held most loosely.", "At 600 K its phonons are strongly damped. Heat then also shifts their frequencies, which is left out, and can change the value by a third or more.", "A separate calculation of its harmonic spectrum, by frozen waves, found no imaginary mode at its own wavevectors."]}, "run_times": {"this_property": ["Drawing of randomly displaced supercells: 2 s on 4 vCPUs (AMD EPYC).", "Our DFT code, r²SCAN single point, 16 runs: from 5 s (80 atoms, 4 k-points) to 58 s (100 atoms, 2×2×2 k-mesh) on 16 vCPUs, summing to 5.2 min.", "Our DFT code, r²SCAN single point, 58 runs: from 11 s (60 atoms, 4 k-points) to 2.5 min (100 atoms, 2×2×2 k-mesh) on 4 vCPUs, summing to 43 min.", "Our DFT code, r²SCAN DFPT permittivity and Born charges with their ground state (20 atoms, 36 k-points, 96-point k-mesh for the field's response in a reduced basis): 12 min on 4 vCPUs (Intel Xeon Platinum 8488C).", "phono3py and FourPhonon, phonon Boltzmann transport with three-phonon scattering and randomly sampled four-phonon processes, after a fit of force constants to given forces (20 atoms, 270 three-phonon q-points): 5.5 min on 16 vCPUs (Intel Xeon).", "Together these used 6.5 vCPU-hours."]}}